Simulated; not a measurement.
{"series": "Cu(111) | 3 atomic planes of N-terminated TiN(111) | another conductor", "what_changes": "that conductor, and with it the match of the lattices", "about": "These values are gathered from the members' own records, and the series may have further members that aren't given here. A pair of members is compared in the methods that have both. The methods disagree on it if two put it in opposite orders, each by more than any stated margin, and it's otherwise too close to tell if one is within that margin. Signs are counted likewise. A percentage is null where the mean size is within the margin. Agreement between methods doesn't show that they're right.", "quantities": [{"quantity": "the specific resistance at 300 K, in fΩ m²", "methods_and_checks": [{"for": ["Cu(111)", "Mo(110)", "Ru(0001)", "W(110)"], "about": "Landauer transmission at zero bias between perfect leads, by plane-wave DFT, with every method on one structure. The value is 1/G − (1/G₁ + 1/G₂)/2, where G₁ and G₂ are the ballistic conductances of the two leads alone. This method missed its lab check. On sharp joins of 27 pairs of elemental metals, the main method differed from the resistances measured in cold, mostly sputtered multilayers by a factor of 1.8 on average, with 16 too high, and several off by over threefold. A magnet counted by a quarter of the sum of its two spins' resistances. Without the 4 pairs that mix most in those samples the mean factor was 1.6. Where two pairs' measurements differ by over 75%, it ordered them rightly 83% of the time. Through a layer of h-BN it was many orders of magnitude under the one measurement, whose transferred sheet may not have been in clean contact. We found no usable measurement for a conducting liner, a residue or a compound's join."}, {"for": ["Co(0001)"], "about": "Landauer transmission at zero bias between perfect leads, by plane-wave DFT, with every method on one structure. The value is 1/G − (1/G₁ + 1/G₂)/2, where G₁ and G₂ are the ballistic conductances of the two leads alone. In a magnet each spin's resistance is found alone, and the two are combined in parallel. This method missed its lab check. On sharp joins of 27 pairs of elemental metals, the main method differed from the resistances measured in cold, mostly sputtered multilayers by a factor of 1.8 on average, with 16 too high, and several off by over threefold. A magnet counted by a quarter of the sum of its two spins' resistances. Without the 4 pairs that mix most in those samples the mean factor was 1.6. Where two pairs' measurements differ by over 75%, it ordered them rightly 83% of the time. Through a layer of h-BN it was many orders of magnitude under the one measurement, whose transferred sheet may not have been in clean contact. We found no usable measurement for a conducting liner, a residue or a compound's join."}], "members": [{"member": "Cu(111)", "note": "13:9:13 cells of Cu:TiN:Cu, with their closest rows of metal atoms 14° apart and strains of up to 1.0%. Other forms, in r²SCAN: 2.17 (0.02 J/m² higher).", "r²SCAN": 2.14, "PBEsol": 1.83, "LAK": 2.37}, {"member": "Co(0001)"}, {"member": "Mo(110)", "note": "10:9:12 cells of Mo:TiN:Cu, with their closest rows of metal atoms 0° and 29° apart and strains of up to 1.9%. Other forms, in r²SCAN: 7.53 (0.02 J/m² higher).", "r²SCAN": 7.37, "PBEsol": 6.18, "LAK": 8.16}, {"member": "Ru(0001)", "note": "13:9:12 cells of Cu:TiN:Ru, with their closest rows of metal atoms 14° and 30° apart and strains of up to 2.5%. Other forms, in r²SCAN: 5.27 (0.01 J/m² higher).", "r²SCAN": 5.24, "PBEsol": 4.23, "LAK": 5.97}, {"member": "W(110)", "note": "10:9:12 cells of W:TiN:Cu, with their closest rows of metal atoms 0° and 29° apart and strains of up to 2.2%. Other forms, in r²SCAN: 7.42 (0.02 J/m² higher).", "r²SCAN": 7.46, "PBEsol": 6.25, "LAK": 8.1, "PBEsol+SOC": 6.27}]}, {"quantity": "the work of adhesion (the least, where several interfaces were parted), in J/m²", "methods_and_checks": ["Plane-wave DFT, at 0 K, with the other methods as single points. Works of adhesion missed our lab check, on 12 similar pairs, nearly all with Cu. Clean cells at 0 K differed from the measurements, most of which were made hot, by 99% of their size on average (10 too high)."], "members": [{"member": "Cu(111)", "note": "13:9:13 cells of Cu:TiN:Cu, with their closest rows of metal atoms 14° apart and strains of up to 1.0%.", "r²SCAN": 3.61, "PBEsol": 3.61, "RPBE": 2.35}, {"member": "Co(0001)"}, {"member": "Mo(110)", "note": "10:9:12 cells of Mo:TiN:Cu, with their closest rows of metal atoms 0° and 29° apart and strains of up to 1.9%.", "r²SCAN": 2.14, "PBEsol": 2.38, "RPBE": 1.16}, {"member": "Ru(0001)", "note": "13:9:12 cells of Cu:TiN:Ru, with their closest rows of metal atoms 14° and 30° apart and strains of up to 2.5%.", "r²SCAN": 2.26, "PBEsol": 2.4, "RPBE": 1.23}, {"member": "W(110)", "note": "10:9:12 cells of W:TiN:Cu, with their closest rows of metal atoms 0° and 29° apart and strains of up to 2.2%.", "r²SCAN": 1.87, "PBEsol": 2.14, "RPBE": 0.94}]}]}